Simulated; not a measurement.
{"formula": "Pr4V5Si4O22", "space_group": "P-1", "property": "electric field gradients and quadrupole couplings", "method": {"name": "r²SCAN+U (U = 1 eV on V)", "program": "our DFT code", "known_error": "In our tests on 74 crystals, none a known magnet or with a U, 83 quadrupole couplings lay typically 10% from the measured ones, but small ones can be far off, and in four salts with nearly degenerate d orbitals Fe's Mössbauer splittings were mostly 1.6 to 3 times too large."}, "notes": ["The gradients are for atoms at rest. Vzz is the tensor's principal value of largest size. A coupling is the size of eQVzz/h, for the isotope's tabulated quadrupole moment Q (Stone, IAEA, INDC(NDS)-0833, 2021). A site's number counts its element's sites in the structure's order.", "The gradients are those of the magnetic state, whose order, uneven filling of the orbitals or slight distortion can give a site a gradient or an asymmetry that the structure's symmetry forbids. Where it makes a site's atoms differ, the largest is given. An NQR line leaves out the hyperfine field of that order, which would split it.", "Any hyperfine field from the 4f moments of Pr is left out.", "The remaining notes are on the crystal's structure and ground state.", "Pr is calculated as trivalent, with its 4f electrons held in the core, so their moment and levels are left out. Its PAW file is pslibrary's, regenerated with an added f projector that was set by agreement with VASP.", "Pr's filled 4f level can really lie above the anions' bands, and narrow the gap greatly.", "In our tests on oxides, the gap in r²SCAN with a U missed measured ones by 0.5 eV on average, and was about as often too wide as too narrow.", "r²SCAN+U can choose the wrong magnetic order, or give one to a crystal that really has none.", "With a U, an order of the d orbitals can distort a crystal far more than it really does."], "caution": "Some of these results are doubtful; see the notes after them.", "structure": {"cell": {"a": 5.627, "b": 7.264, "c": 11.09, "alpha": 80.19, "beta": 89.73, "gamma": 67.57}, "sites": [["Pr", "2i", 0.1349, 0.713, 0.2573], ["Pr", "2i", 0.4182, 0.1446, 0.2516], ["V", "1a", 0, 0, 0], ["V", "1b", 0, 0, 0.5], ["V", "1c", 0, 0.5, 0], ["V", "1d", 0.5, 0, 0], ["V", "1e", 0.5, 0.5, 0], ["Si", "2i", 0.202, 0.5921, 0.73], ["Si", "2i", 0.3646, 0.2761, 0.5432], ["O", "2i", 0.0132, 0.4498, 0.1835], ["O", "2i", 0.0688, 0.8216, 0.6598], ["O", "2i", 0.1504, 0.6996, 0.0144], ["O", "2i", 0.2083, 0.1264, 0.5827], ["O", "2i", 0.238, 0.044, 0.8692], ["O", "2i", 0.2534, 0.4345, 0.637], ["O", "2i", 0.2725, 0.9567, 0.1287], ["O", "2i", 0.3206, 0.3772, 0.4023], ["O", "2i", 0.3327, 0.8492, 0.4092], ["O", "2i", 0.3605, 0.2871, 0.021], ["O", "2i", 0.4641, 0.5487, 0.8088]], "relaxed_in": "r²SCAN+U (U = 1 eV on V)", "starting_structure": "a calculated one from the Materials Project"}, "values": {"sites": {"Pr1": {"Vzz_1e21_V_per_m2": null}, "Pr2": {"Vzz_1e21_V_per_m2": null}, "V1": {"Vzz_1e21_V_per_m2": -5.98, "asymmetry": 0.96, "Vzz_axis": "at 49° to its shortest bond (to O)", "isotope": "51V", "quadrupole_coupling_size_MHz": 7.51, "highest_NQR_line_MHz": 1.45}, "V2": {"Vzz_1e21_V_per_m2": -7.3, "asymmetry": 0.8, "Vzz_axis": "at 65° to its shortest bond (to O)", "isotope": "51V", "quadrupole_coupling_size_MHz": 9.18, "highest_NQR_line_MHz": 1.83}, "V3": {"Vzz_1e21_V_per_m2": -8.27, "asymmetry": 0.8, "Vzz_axis": "at 55° to its shortest bond (to O)", "isotope": "51V", "quadrupole_coupling_size_MHz": 10.4, "highest_NQR_line_MHz": 2.07}, "V4": {"Vzz_1e21_V_per_m2": 7.26, "asymmetry": 0.04, "Vzz_axis": "at 46° to its shortest bond (to O)", "isotope": "51V", "quadrupole_coupling_size_MHz": 9.13, "highest_NQR_line_MHz": 1.96}, "V5": {"Vzz_1e21_V_per_m2": -3.17, "asymmetry": 0.99, "isotope": "51V", "quadrupole_coupling_size_MHz": 3.98, "highest_NQR_line_MHz": 0.763}, "Si1": {"Vzz_1e21_V_per_m2": 1.98, "asymmetry": 0.81}, "Si2": {"Vzz_1e21_V_per_m2": -3.02, "asymmetry": 0.93}, "O1": {"Vzz_1e21_V_per_m2": 3.6, "asymmetry": 0.32, "isotope": "17O", "quadrupole_coupling_size_MHz": 2.23, "highest_NQR_line_MHz": 0.654}, "O2": {"Vzz_1e21_V_per_m2": 4.39, "asymmetry": 0.33, "isotope": "17O", "quadrupole_coupling_size_MHz": 2.71, "highest_NQR_line_MHz": 0.798}, "O3": {"Vzz_1e21_V_per_m2": 3.03, "asymmetry": 0.47, "isotope": "17O", "quadrupole_coupling_size_MHz": 1.88, "highest_NQR_line_MHz": 0.542}, "O4": {"Vzz_1e21_V_per_m2": 4.56, "asymmetry": 0.37, "isotope": "17O", "quadrupole_coupling_size_MHz": 2.82, "highest_NQR_line_MHz": 0.826}, "O5": {"Vzz_1e21_V_per_m2": -3.92, "asymmetry": 0.23, "isotope": "17O", "quadrupole_coupling_size_MHz": 2.42, "highest_NQR_line_MHz": 0.72}, "O6": {"Vzz_1e21_V_per_m2": 8.45, "asymmetry": 0.14, "isotope": "17O", "quadrupole_coupling_size_MHz": 5.23, "highest_NQR_line_MHz": 1.56}, "O7": {"Vzz_1e21_V_per_m2": -3.53, "asymmetry": 0.12, "isotope": "17O", "quadrupole_coupling_size_MHz": 2.19, "highest_NQR_line_MHz": 0.654}, "O8": {"Vzz_1e21_V_per_m2": 4.28, "asymmetry": 0.91, "isotope": "17O", "quadrupole_coupling_size_MHz": 2.65, "highest_NQR_line_MHz": 0.712}, "O9": {"Vzz_1e21_V_per_m2": 4.34, "asymmetry": 0.29, "isotope": "17O", "quadrupole_coupling_size_MHz": 2.69, "highest_NQR_line_MHz": 0.793}, "O10": {"Vzz_1e21_V_per_m2": 3.38, "asymmetry": 0.38, "isotope": "17O", "quadrupole_coupling_size_MHz": 2.09, "highest_NQR_line_MHz": 0.611}, "O11": {"Vzz_1e21_V_per_m2": 4.25, "asymmetry": 0.17, "isotope": "17O", "quadrupole_coupling_size_MHz": 2.63, "highest_NQR_line_MHz": 0.784}}}, "ground_state": {"method": "r²SCAN+U", "program": "our DFT code", "energy_above_hull_meV_per_atom": 0, "magnetic_order_without_4f_moments": "ferromagnetic", "kind_of_order_is_decided_in_this_method": false}, "notes_on_the_results": {"notes": ["In 10²¹ V/m², Vzz comes out as −9.2 (asymmetry 0.81) at Pr1 and −13.9 (asymmetry 0.26) at Pr2. That isn't given as a value, since the 4f electrons are frozen as a round shell, which leaves out their own gradient.", "By Löwdin's projections, V2's d orbitals hold 3.17 electrons, and dxy + dx²−y² − (dxz + dyz)/2 − dz² is −0.60, with z along the axis of Vzz; V3's d orbitals hold 3.27 electrons, and dxy + dx²−y² − (dxz + dyz)/2 − dz² is −0.56, with z along the axis of Vzz; V4's d orbitals hold 3.21 electrons, and dxy + dx²−y² − (dxz + dyz)/2 − dz² is +0.45, with z along the axis of Vzz. These counts move charge from anions to cations, so they compare only between sites with like neighbours, and to about 0.03 electron. A positive imbalance makes Vzz more positive, but uneven p orbitals, which aren't counted, often outweigh it.", "Where the asymmetry is near 1, Vzz's sign and axis say little.", "The remaining notes are on the crystal's structure and ground state.", "The crystal's relaxation began in space group C2/m with 35 atoms in the primitive cell, and didn't keep that symmetry.", "The magnetic order is undecided, since the lowest states are too close to rank with confidence.", "The electrons with a U may settle in several states, and this is the lowest that a search found in this cell."]}, "run_times": {"this_property": ["Our DFT code, r²SCAN+U single point with electric field gradients (35 atoms, 128 k-points, spin-polarised): 2.8 min on 16 vCPUs (AMD EPYC).", "Our DFT code, r²SCAN+U single point (35 atoms, 128 k-points, spin-polarised): 3.1 min on 16 vCPUs (AMD EPYC).", "Together these used 95 vCPU-minutes."]}}